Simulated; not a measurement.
{"reaction": "Co(CO)2(NO)(N2) → Co(CO)2(NO) + N2", "what": "Loss of N2 from dicarbonyl(dinitrogen)(nitrosyl)cobalt as a neutral molecule, in the gas", "ligands": {"CO": "carbonyl", "NO": "nitrosyl", "N2": "dinitrogen"}, "about": "Each species is calculated as one uncharged molecule in vacuum, in its lowest form found, whatever its form in a real solid, liquid or vapour. Molecules are chosen to fill series, and some have never been made.", "series": ["Loss of L from Co(CO)2(NO)L as a neutral molecule, in the gas"], "method": {"program": "The DFT code, in Gaussian basis sets, with all electrons and scalar relativity (X2C).", "structures": "Shapes, conformers and spins were searched with the learned potential OrbMol-v2. The lowest few of each spin were then relaxed in PBE0-D3(BJ), which also gave the harmonic vibrations. That used x2c-TZVPPall on C and H, and the energies' basis on other atoms.", "energies": "Single points on those structures, each with a search for lower electronic states, in x2c-TZVPPall (quadruple zeta from K on) with added diffuse functions, and with no counterpoise correction. Open shells are unrestricted, and so is a singlet where that lowers it. Each species has the spin that is lowest in ωB97M-V, which is the main method. ωB97M(2) is a double hybrid. Its second-order term can fail badly for a partly filled d shell, above all in the first row.", "thermal_terms": "An ideal gas at 1 bar, of rigid rotors with PBE0-D3(BJ)'s unscaled harmonic vibrations. The entropy of modes under about 100 cm⁻¹ is damped by Grimme's formula. Only one conformer counts, so entropies and free energies of floppy molecules are rough. All the methods share these terms, and the spin–orbit shift.", "charges_and_bond_orders": "Intrinsic charges and spin populations come from the DFT code's own form of intrinsic atomic orbitals, and bond orders are Wiberg–Mayer indices in similar orbitals.", "spin_orbit_coupling": "Only degenerate radicals' first-order lowering is counted, from their PBE0 orbitals, or for a free atom from the DFT code's built-in PBE atom."}, "check_against_measurements": "On 25 measured binding enthalpies of neutral ligands (mostly CO on transition metals, and amines and ethers on group 13), ωB97M-V is off by a mean of 13 kJ/mol (12%), and misses the marks that were set beforehand. Its changes between like molecules are 52% off, and 23 of the 27 clear ones have the right sign. The other methods' mean errors are PBE0-D3(BJ) 14% (a miss), r²SCAN-D4 17% (a miss), ωB97M(2) 27% (a miss), CCSD(T) 9.9% on 18. CCSD(T)'s leaves out 2 cases with a free Cu atom or opposed spins, withheld by a rule made after this check showed that such values can be far off.", "check_of_the_search": "Of 139 random reactions that were searched again, with 2.5 times the effort and other random starts, 0 of 263 species and 2 of 32 saddles came out over 4 kJ/mol lower. The largest fall in a barrier was 41 kJ/mol (13%). The reaction enthalpies moved by a mean of 0.1 kJ/mol (0.04%). That leaves out 1 whose repeat hadn't ended.", "doubts": ["Some of these results are doubtful; see the notes after them."], "products_less_reactants": {"enthalpy_at_298_K_kJ_per_mol": {"ωB97M-V": 42.8, "PBE0-D3(BJ)": 57.8, "r²SCAN-D4": 88.9, "ωB97M(2)": 115.6}, "agreement": "The 4 values agree on its sign. They span 73 kJ/mol, or 170% of ωB97M-V's.", "no_value": {"CCSD(T)": "A species has opposed spins, which this run wasn't set up to hold."}, "its_parts_kJ_per_mol": {"ωB97M-V electronic energy": 48.4, "spin–orbit shift": 0.0, "PBE0-D3(BJ) zero-point energy": -7.6, "heating to 298 K": 2.0}, "PBE0-D3(BJ)_entropy_at_298_K_J_per_mol_K": 143, "ωB97M-V_Gibbs_energy_at_1_bar_kJ_per_mol": {"298 K": 0, "500 K": -30, "700 K": -59}, "D3(BJ)_dispersion's_part_of_PBE0's_value_kJ_per_mol": 7.1}, "the_broken_bond_in_PBE0-D3(BJ)": {"ligand": "N2", "distances_Å": {"Co–N": 1.913}, "bond_order": 0.34, "relaxed_force_constant_N_per_m": 117, "ligand's_intrinsic_charge_e": -0.05, "ligand's_Bader_charge_e": -0.11, "electronic_energy_to_part_the_unrelaxed_fragments_kJ_per_mol": 74, "their_relaxation_afterwards_kJ_per_mol": {"the rest": -11, "the ligand": 0}}, "ceilings_on_the_rate": {"method": "A rough ceiling, as no path was searched: the equilibrium constant, times the rate at which the two products would rejoin if every collision of hard spheres 5 Å across did so, and at most kT/h. A barrier to rejoining, a change of spin or the need to line up makes the real rate lower, perhaps by powers of ten. It's the forward rate alone, in the high-pressure limit, so a small molecule at a reactor's pressure can be far slower, and a surface far faster. The rates aren't checked against measurements, and an error of 10 kJ/mol changes one 8-fold at 300 °C. The methods share their entropies, whose error can be tenfold too, and isn't in the spread.", "200 °C": {"log10_of_the_rate_per_s": {"ωB97M-V": 12.8, "PBE0-D3(BJ)": 11.1, "r²SCAN-D4": 7.7, "ωB97M(2)": 4.7}, "spread_across_methods_in_powers_of_ten": 8.0, "in_ωB97M-V": {"set_by": "the products' parting", "ΔH_kJ_per_mol": 41, "log10_of_the_prefactor_of_exp(−ΔH/RT)_per_s": 17.3}}, "300 °C": {"log10_of_the_rate_per_s": {"ωB97M-V": 13.1, "PBE0-D3(BJ)": 12.2, "r²SCAN-D4": 9.4, "ωB97M(2)": 6.9}, "spread_across_methods_in_powers_of_ten": 6.1, "at the cap that kT/h sets": ["ωB97M-V"]}, "400 °C": {"log10_of_the_rate_per_s": {"ωB97M-V": 13.1, "PBE0-D3(BJ)": 13.0, "r²SCAN-D4": 10.5, "ωB97M(2)": 8.5}, "spread_across_methods_in_powers_of_ten": 4.7, "at the cap that kT/h sets": ["ωB97M-V"]}}, "species": [{"species": "Co(CO)2(NO)(N2)", "name": "dicarbonyl(dinitrogen)(nitrosyl)cobalt", "formula": "C2CoN3O3", "spin": "singlet", "⟨S²⟩_in_ωB97M-V": 0.829, "starts_relaxed": {"by the learned potential": 16, "by DFT, until clearly higher": 1}, "in_PBE0-D3(BJ)": {"bonds_to_the_centre": [{"ligand": "CO", "count": 2, "distances_Å": {"Co–C": 1.811}, "bond_order": 0.69, "relaxed_force_constant_N_per_m": 220, "ligand's_intrinsic_charge_e": -0.17}, {"ligand": "NO", "count": 1, "distances_Å": {"Co–N": 1.673}, "bond_order": 0.95, "relaxed_force_constant_N_per_m": 316, "ligand's_intrinsic_charge_e": -0.32}, {"ligand": "N2", "count": 1, "distances_Å": {"Co–N": 1.913}, "bond_order": 0.34, "relaxed_force_constant_N_per_m": 117, "ligand's_intrinsic_charge_e": -0.05}], "angles_degrees": {"C–Co–C": [102], "C–Co–N": [102, 116], "N–Co–N": [115]}, "centre's_charge_e": {"intrinsic": 0.71, "Bader": 0.78}, "centre's_intrinsic_spin_population": 1.16, "dipole_moment_D": 1.28, "highest_filled_level_eV": -6.69, "orbital_gap_eV": 4.86, "zero_point_energy_kJ_per_mol": 83.5, "entropy_at_298_K_J_per_mol_K": 418, "strongest_harmonic_infrared_bands_[cm⁻¹,km/mol]": [[400, 42], [1900, 1147], [2128, 1042], [2169, 567], [2398, 212]], "atoms_Å": "Co 0.000 0.000 0.000; C 1.703 0.006 -0.618; O 2.766 0.098 -1.003; C -0.957 0.256 -1.517; O -1.541 0.500 -2.459; N -0.332 1.033 1.274; O -0.540 1.808 2.108; N -0.293 -1.857 0.354; N -0.484 -2.902 0.622"}}, {"species": "Co(CO)2(NO)", "name": "dicarbonyl(nitrosyl)cobalt", "formula": "C2CoNO3", "spin": "singlet", "⟨S²⟩_in_ωB97M-V": 1.048, "starts_relaxed": {"by the learned potential": 16, "by DFT, until clearly higher": 6}, "in_PBE0-D3(BJ)": {"bonds_to_the_centre": [{"ligand": "CO", "count": 2, "distances_Å": {"Co–C": 1.808}, "bond_order": 0.74, "relaxed_force_constant_N_per_m": 226, "ligand's_intrinsic_charge_e": -0.16}, {"ligand": "NO", "count": 1, "distances_Å": {"Co–N": 1.682}, "bond_order": 0.94, "relaxed_force_constant_N_per_m": 304, "ligand's_intrinsic_charge_e": -0.35}], "angles_degrees": {"C–Co–C": [108], "C–Co–N": [121]}, "centre's_charge_e": {"intrinsic": 0.67, "Bader": 0.75}, "centre's_intrinsic_spin_population": 1.34, "dipole_moment_D": 1.57, "highest_filled_level_eV": -6.55, "orbital_gap_eV": 3.68, "zero_point_energy_kJ_per_mol": 61.1, "entropy_at_298_K_J_per_mol_K": 370, "strongest_harmonic_infrared_bands_[cm⁻¹,km/mol]": [[396, 42], [469, 74], [1877, 1024], [2114, 1407], [2177, 461]], "atoms_Å": "Co 0.000 0.000 0.000; C -0.309 1.130 -1.377; O -0.464 1.918 -2.178; C 1.664 -0.680 -0.195; O 2.744 -1.023 -0.256; N -0.623 0.320 1.529; O -0.992 0.613 2.592"}}, {"species": "N2", "name": "nitrogen", "formula": "N2", "smiles": "N#N", "spin": "singlet"}], "notes_on_the_results": {"doubts": ["Without the double hybrid the functionals' values of the reaction energy still span 46 kJ/mol, and no CCSD(T) decides between them.", "In ωB97M-V, Co(CO)2(NO)(N2) is a mixture of spins (⟨S²⟩ is 0.83, against 0.00 for a pure singlet), and its energy isn't corrected for that.", "The DFT code warned of Co(CO)2(NO)(N2) in r²SCAN-D4 (changed spin), so that method's value is less sure.", "In ωB97M-V, Co(CO)2(NO) is a mixture of spins (⟨S²⟩ is 1.05, against 0.00 for a pure singlet), and its energy isn't corrected for that.", "The DFT code warned of Co(CO)2(NO) in r²SCAN-D4 (changed spin), so that method's value is less sure."]}, "run_times": ["search over shapes, conformers and spins, with the learned potential OrbMol-v2, 3 runs (2 to 9 atoms): 12 to 37 s each on 4 vCPUs (AMD EPYC).", "PBE0-D3(BJ) relaxations and vibrations, in the DFT code, 3 runs (2 to 9 atoms): 4 to 2,019 s each on 4 vCPUs (AMD EPYC).", "single points in four functionals, with PBE0's charges and bond orders, in the DFT code, 3 runs (2 to 9 atoms): 9 to 311 s each on 4 vCPUs (AMD EPYC).", "CCSD(T) in a triple-zeta basis, and MP2 in a quadruple-zeta one, in the DFT code, 2 runs (9 atoms): 614 to 838 s each on 16 vCPUs (AMD EPYC, Intel Xeon).", "CCSD(T) in a triple-zeta basis, and MP2 in a quadruple-zeta one, in the DFT code, 2 runs (7 atoms): 243 to 324 s each on 8 vCPUs (AMD EPYC).", "CCSD(T) in a triple-zeta basis, and MP2 in a quadruple-zeta one, in the DFT code (2 atoms): 3 s on 4 vCPUs (AMD EPYC).", "PBE0-D3(BJ) single points of the two unrelaxed fragments, in the DFT code (7 atoms): 47 s on 4 vCPUs (AMD EPYC)."]}